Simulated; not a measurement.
{"formula": "RbKF6", "space_group": "C2/m", "property": "Bader charges", "method": {"name": "r²SCAN, with Bader's analysis of the density", "program": "our DFT code", "known_error": "In our tests on over 100 crystals, our DFT code's and VASP's mean charges of an element differed by 0.01 e in the median, and by about 0.3 e at most, in perchlorates, where our DFT code's match a calculation with all the electrons."}, "notes": ["A Bader charge is not an oxidation state: in a salt it's usually smaller, and in an alloy it also counts how the atoms share the space.", "Our own script averages the atoms' charges, and gives any maximum of the density on a bond between two like atoms of a non-metal or metalloid to those atoms.", "The remaining notes are on the crystal's structure and ground state.", "Where the moments lie on non-metals, the gap in r²SCAN can be far narrower than a hybrid functional's.", "r²SCAN can choose the wrong magnetic order, or give one to a crystal that really has none."], "caution": "The crystal's structure or ground state is in some doubt; see the notes after the results.", "structure": {"cell": {"a": 7.451, "b": 5.644, "c": 7.472, "beta": 88.65}, "sites": [["Rb", "2a", 0, 0, 0], ["K", "2d", 0, 0.5, 0.5], ["F", "4i", 0.2498, 0, 0.2621], ["F", "8j", 0.2557, 0.1617, 0.7403]], "relaxed_in": "r²SCAN", "starting_structure": "a calculated one from the Alexandria database"}, "values": {"mean_charges_e": {"Rb": 0.94, "K": 0.92, "F": -0.31}, "mean_basin_volumes_Å3": {"Rb": 27.0, "K": 20.4, "F": 15.6}}, "ground_state": {"method": "r²SCAN", "program": "our DFT code", "energy_above_hull_meV_per_atom": 75, "magnetic_order": "ferrimagnetic", "kind_of_order_is_decided_in_this_method": false}, "notes_on_the_results": {"notes": ["The basins leave out 10% of the cell, where the density is under 0.001 electrons per bohr³.", "The remaining notes are on the crystal's structure and ground state.", "The magnetic order is undecided, since the lowest states are too close to rank with confidence."]}, "run_times": {"this_property": ["Our DFT code, r²SCAN single point with Bader charges (8 atoms, 256 k-points, spin-polarised): 20 s on 16 vCPUs (Intel Xeon)."]}}